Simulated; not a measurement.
{"formula": "Sc2SiO5", "space_group": "C2/c", "property": "refractive index and optical absorption", "method": {"name": "r²SCAN by independent particles, moved to HSE06's gap, without excitons, local fields, phonons or spin–orbit coupling", "program": "dft", "known_error": "In our tests on 54 crystals with direct gaps over 1.2 eV, it missed the refractive index measured below the gap by 3% on average, while Abbe numbers were about a quarter too high, and absorption near the edge was often only half the measured."}, "notes": ["The onsets share the error of HSE06's gap. In our tests on 19 crystals other than halides to which it gave over 6 eV, HSE06 missed the measured gap, mostly an edge of absorption, by 0.65 eV on average, and was usually too narrow.", "Coordinates of k are in the reciprocal axes of the conventional cell.", "The remaining notes are on the crystal's structure and ground state.", "The gap in r²SCAN is typically 20 to 30% too narrow, by our tests."], "values": {"refractive_index_at_long_wavelengths": 1.83, "electronic_permittivity": 3.35, "refractive_index_at_589_nm": 1.86, "refractive_index_at_589_nm_by_polarisation": {"at 57° from a": 1.84, "along b": 1.85, "at 26° from c": 1.88}, "birefringence_at_long_wavelengths": 0.034, "birefringence_at_589_nm": 0.037, "abbe_number": 48, "onset_of_direct_absorption_at_1_per_μm_eV": 6.43, "onset_above_band_gap_eV": 0.01, "onset_of_direct_absorption_at_10_per_μm_eV": 6.77, "direct_absorption_at_589_nm_per_μm": 0, "efficiency_of_an_ideal_solar_cell_0.5_μm_thick_by_direct_absorption_percent": 0.0}, "measured": ["Measured: refractive index 1.835 (at 589 nm, least principal value).", "Measured: refractive index 1.86 (monoclinic C2/c, single crystal, greatest principal value).", "Measured: refractive index 1.84 (monoclinic C2/c, single crystal, middle principal value).", "Measured: refractive index 1.82 (monoclinic C2/c, single crystal, least principal value).", "Measured: refractive index 1.85 (at 589 nm, greatest principal value)."], "structure": {"cell": {"a": 13.664, "b": 6.426, "c": 9.966, "beta": 121.01}, "sites": [["Sc", "8f", 0.0452, 0.2455, 0.4872], ["Sc", "8f", 0.1409, 0.1172, 0.8445], ["Si", "8f", 0.1812, 0.4024, 0.309], ["O", "8f", 0.0137, 0.0956, 0.8927], ["O", "8f", 0.0814, 0.4718, 0.1346], ["O", "8f", 0.1294, 0.2046, 0.3549], ["O", "8f", 0.2021, 0.156, 0.6878], ["O", "8f", 0.2025, 0.4164, 0.934]], "relaxed_in": "r²SCAN", "starting_structure": "a calculated one from the Materials Project"}, "ground_state": {"method": "r²SCAN", "program": "dft", "energy_above_hull_meV_per_atom": 15, "magnetic_order": "none"}, "notes_on_the_results": {"notes": ["Every transition is moved up by 1.35 eV, which makes the least direct gap 6.43 eV, as in HSE06. That is also its band gap, to within 0.02 eV.", "The transition across r²SCAN's least direct gap, at the zone-boundary point k = (0.5, 0.5, 0), is weak: its Kane energy 2|p|²/m is 0.26 eV, as a mean over polarisations. The first transition at that point whose mean Kane energy is 1 eV or more lies 1.17 eV higher.", "Some polarisation reaches 1 per μm at 6.43 eV, and at 6.72 eV all of them do, a spread of 0.28 eV. The first polarisation lies at 26° from c and the last at 54° from a, 87° apart.", "Up to 13 eV, the mean ε₂, smoothed, has peaks of 4.5 at 8.0 eV and 5.4 at 9.9 eV."]}, "run_times": {"this_property": ["HSE06 single point with band energies (32 atoms, 18 k-points, bands at 5 k-points): 35 s on 16 vCPUs (AMD EPYC).", "r²SCAN single point with independent-particle optics, 2 runs (32 atoms, 48 k-points): 15 s (1 k-point for the optics, 96 empty bands) and 4.1 min (126 empty bands) on 16 vCPUs (AMD EPYC).", "Together these used 78 vCPU-minutes."]}}